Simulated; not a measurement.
{"formula": "BaSr3Ti4O12", "space_group": "P4/mmm", "property": "point defect", "of": {"defect": "Ti vacancy", "site": ["Ti", "2h", 0.5, 0.5, 0.1288]}, "method": {"name": "r²SCAN supercell at one k-point, searched from several starting structures in PBEsol, corrected for its size, and set against HSE06's band edges", "program": "VASP 6.6.1, with our DFT code for the band edges and the permittivity, and pydefect 0.10.1 for the correction", "known_error": "This sort of defect wasn't checked systematically, but donors' levels deeper than 0.1 eV were 0.4 eV from measured ones on average, and anion vacancies' 0.6 eV; formation energies were 0.5 eV off for Schottky and Frenkel pairs, nearly all in halides, and a like calculation of neutral oxygen vacancies was 0.8 eV off."}, "notes": ["At a charge of −2 or above, the vacancy's holes can bond the anions around it in many ways. So further starting structures brought those anions together, or moved one towards the empty site. The most promising new structures, if any, were also relaxed in r²SCAN, and count where it finds them clearly lower. A still lower one isn't ruled out.", "The remaining notes are on the crystal's structure and ground state.", "The gap in r²SCAN is typically 20 to 30% too narrow, by our tests."], "caution": "Some of these results are doubtful; see the notes after them.", "values": {"host_band_gap_eV": 3.29, "stable_charges": [2, 1, 0, -4], "transition_levels": [{"charges": "+2/+1", "above_valence_band_eV": 0.55, "below_conduction_band_eV": 2.74}, {"charges": "+1/0", "above_valence_band_eV": 1.08, "below_conduction_band_eV": 2.21}, {"charges": "0/-4", "above_valence_band_eV": 1.19, "below_conduction_band_eV": 2.09}], "formation_energy_with_fermi_level_at_valence_band_top_eV": {"+2": 3.12, "+1": 3.67, "0": 4.75, "-1": 6.09, "-2": 7.75, "-4": 9.52}, "formation_energy_with_fermi_level_in_mid_gap_eV": 2.95, "growth_for_these_energies": {"favours_the_defect": "most", "chemical_potentials_from_elements_at_0_K_eV": {"Ti": -8.85}, "in_equilibrium_with": ["O₂ gas at 1000 K and 1 bar", "solid SrTiO₃ from the Materials Project", "solid Sr₄Ti₃O₁₀ from the Materials Project"]}, "opposite_growth": {"chemical_potentials_from_elements_at_0_K_eV": {"Ti": -0.28}, "in_equilibrium_with": ["solid SrTiO₃ from the Materials Project", "solid Sr₄Ti₃O₁₀ from the Materials Project", "solid Ti₂O from the Materials Project"], "adds_to_formation_energy_eV": 8.58}, "unpaired_electrons": {"+2": 0, "+1": 1, "0": 0, "-4": 0}}, "structure": {"cell": {"a": 3.929, "c": 15.716}, "sites": [["Ba", "1a", 0, 0, 0], ["Sr", "1b", 0, 0, 0.5], ["Sr", "2g", 0, 0, 0.2524], ["Ti", "2h", 0.5, 0.5, 0.1288], ["Ti", "2h", 0.5, 0.5, 0.3762], ["O", "1c", 0.5, 0.5, 0], ["O", "1d", 0.5, 0.5, 0.5], ["O", "2h", 0.5, 0.5, 0.2522], ["O", "4i", 0, 0.5, 0.1305], ["O", "4i", 0, 0.5, 0.3762]], "relaxed_in": "r²SCAN", "starting_structure": "a calculated one from the Materials Project"}, "ground_state": {"method": "r²SCAN", "program": "our DFT code", "energy_above_hull_meV_per_atom": 4, "magnetic_order": "none"}, "notes_on_the_results": {"notes": ["By its imaginary polar vibration the perfect crystal would distort at 0 K, and these numbers are for the undistorted form.", "Charges from +2 to −4 were calculated, in a supercell of 100 atoms whose images lie 8.8 Å apart. There, at one mean-value k-point, away from Γ, VASP relaxed 53 defect structures with PBEsol, and then, with r²SCAN, the best at each charge that the defect held. A relaxation stops, often at its first step in the second functional, once it is predicted to gain under 4 meV more in the first or 8 meV in the second, and that gain is counted. One that runs out of steps may have up to 50 meV left. The size correction (after Kumagai and Oba) uses a static permittivity taken as over 200. In our DFT code's perturbation theory with r²SCAN a polar vibration is imaginary, at 133i cm⁻¹, so the crystal has no static permittivity of its own, and that vibration is taken as real and very soft. Of two sites it is on the one that is lowest at a charge of −4, by 0.41 eV in PBEsol. Its other charges were started only there, and on another site its levels may differ.", "Aligned by the mean electrostatic potential, HSE06's valence-band top lies 0.70 eV below r²SCAN's, and its conduction-band bottom 0.39 eV above r²SCAN's, whose gap is 2.20 eV with the supercell's settings. Unless it is said below, a deep level stays put while those edges move, so its depth changes by that edge's shift.", "The level (0/−4) takes more than one electron at once (negative U), and there the charge −1 lies 0.14 eV higher, −2 lies 0.62 eV higher and −3 lies 0.31 eV higher with its hole self-trapped (and its self-interaction taken out).", "At a charge of −4, its 6 nearest O (at first 1.94 to 2.02 Å away) move about 0.15 Å outwards. At a charge of 0, one O atom nearby moves 1.5 Å, and then has 2 O at 1.46 Å. At a charge of +1, with one unpaired electron and 83% of the atoms' spin on three O, one O atom nearby moves 1.5 Å towards the site, and then has 2 O at 1.36 Å. At a charge of +2, one O atom nearby moves 1.6 Å, and then has 2 O at 1.37 to 1.59 Å, while one other O atom moves 1.1 Å, and 4 atoms have between them formed 2 O–O bonds of 1.38 Å.", "At a charge of −2 it or the atoms near it can rearrange, but the best such structure that was found misses being stable by 0.62 eV where it comes nearest: one O atom nearby moves 1.1 Å, and then has 1 O at 1.49 Å.", "These energies put the crystal 4 meV per atom above its competing phases of other formulas, which is within the functional's error, so it is taken as level with them, which narrows the chemical potentials' range or fixes them.", "At a charge of 0 the defect can capture an electron from the conduction-band bottom, which frees 1.95 eV. Its luminescence isn't settled, since with the atoms held the charge of −1 didn't stay on the defect, so these numbers are only for information. The atoms then move, by 5.8 amu^½ Å in mass-weighted distance, and give 2.06 eV to phonons, which is more than that, so it gives off no light. Of that relaxation, 0.06 eV is the correction for the cell's size, mostly for the ions' polarisation beyond it. The motion and its forces are only those within the cell. By the forces that set off that motion, the phonons' mean energy is 8 meV, and so the Huang–Rhys factor is 247. The two states' parabolas cross 0.00 eV up, which is the classical barrier to capture without light. Any error in HSE06's gap passes into these energies. This capture is at the level (0/−1), 1.34 eV above the valence-band top and 1.95 eV below the conduction-band bottom. That isn't among the levels above, since the state at a charge of −1 misses being stable by 0.14 eV where it comes nearest. In that state, with one unpaired electron and 87% of the atoms' spin on two O, one O atom nearby moves 1.0 Å, and then has 1 O at 1.34 Å.", "With the Fermi level at the valence-band top, the formation energy is 8.64 eV at a charge of −3. By these runs that charge is never stable.", "O₂ is taken as no richer than at 1000 K and 1 bar, and all else is at 0 K. With the Fermi level less than 0.91 eV below the conduction-band bottom its energy is below zero, so it would form until it had pushed the Fermi level back.", "The level (+2/+1) lies inside r²SCAN's own valence band, and would leave the gap if it moved with that edge to HSE06's. Only the nearest neighbours are listed, so longer bonds may be left out. In such a compound of Ti, HSE06's gap may be too wide as well as too narrow, and the levels' depths err with it. The edges' error also passes into the formation energies of charged states, and of those with a shallow or localised carrier."]}, "run_times": {"this_property": ["Our DFT code, r²SCAN single point (20 atoms, 32 k-points): 9 s on 4 vCPUs (AMD EPYC).", "Our DFT code, HSE06 single point with band energies (20 atoms, 36 k-points, bands at 1 k-point): 37 s on 16 vCPUs (AMD EPYC).", "Our DFT code, r²SCAN single point with band energies (20 atoms, 98 k-points, bands at 4 k-points): 14 s on 4 vCPUs (AMD EPYC).", "Our DFT code, r²SCAN DFPT Γ-point phonons, permittivity and Born charges with their ground state (20 atoms, 64 k-points, further k-points of its own for the field's response): 61 s on 16 vCPUs (AMD EPYC).", "pydefect, finite-size charge corrections, 56 runs: 2 to 8 s each on 4 vCPUs, summing to 2.7 min.", "Its runs, timed or not, include those on the perfect crystal, and any on an element, but not those behind its hull of competing phases."]}}